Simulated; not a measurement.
{"formula": "Rh2Ir3S8", "space_group": "C2/m", "property": "plasma frequency and Fermi velocity", "method": {"name": "r²SCAN", "program": "The DFT code and BoltzTraP2 26.3.1", "known_error": "In our tests on 28 metals, its plasma frequencies missed the measured ones by 13% in the median and were mostly too high, most of all in the magnets Fe and FeSn, at 1.7 and 2.6 times the measured."}, "notes": ["BoltzTraP2 interpolated the bands from 311 irreducible k-points. The sums over the Fermi surface are at 300 K, without spin–orbit coupling. The plasma frequency is Drude's, unscreened. All electrons are taken to have one mean free path λ, which isn't calculated. Correlations that make electrons heavier are left out."], "values": {"plasma_frequency_eV": 1.58, "rms_fermi_velocity_1e5_m_per_s": 1.84, "resistivity_times_mean_free_path_1e-16_ohm_m2": 39.3, "lowest_plasma_frequency_eV": 1.16, "highest_plasma_frequency_eV": 1.81, "resistivity_times_mean_free_path_along_best_axis_1e-16_ohm_m2": 30.2, "resistivity_times_mean_free_path_along_worst_axis_1e-16_ohm_m2": 61.2}, "structure": {"cell": {"a": 10.433, "b": 6.999, "c": 6.076, "beta": 94.63}, "sites": [["Rh", "4i", 0.2815, 0, 0.951], ["Ir", "2a", 0, 0, 0], ["Ir", "4h", 0, 0.2531, 0.5], ["S", "4i", 0.1175, 0, 0.348], ["S", "4i", 0.3747, 0, 0.6242], ["S", "8j", 0.1254, 0.237, 0.8446]], "relaxed_in": "r²SCAN", "starting_structure": "a calculated one from the Alexandria database"}, "ground_state": {"method": "r²SCAN", "program": "dft", "energy_above_hull_meV_per_atom": 93, "magnetic_order": "none"}, "notes_on_the_results": {"notes": ["The plasma frequency is 1.81 eV at 8° from a, 1.68 along b and 1.16 at 8° from the normal to the ab plane, with a root mean square of 1.58. On their own k-mesh, these sums have 0.48 states per eV and atom at the Fermi level.", "The resistivity times λ is 30.2 × 10⁻¹⁶ Ω m² at 5° from a, 37.2 along b and 61.2 at 5° from the normal to the ab plane, with a harmonic mean of 39.3."]}, "run_times": {"this_property": ["r²SCAN single point with band energies, 3 runs (13 atoms, 245 k-points): from 15 s (bands at 105 k-points) to 18 s (bands at 311 k-points) on 16 vCPUs (AMD EPYC), summing to 50 s.", "BoltzTraP2, band interpolation and Boltzmann transport, 2 runs (13 atoms, 4 bands): 2 s (105 irreducible k-points) and 2 s (311 irreducible k-points) on 4 vCPUs (AMD EPYC).", "Together these used 14 vCPU-minutes."]}}